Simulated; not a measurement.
{"formula": "Ba2InGaO5", "space_group": "Cmc2_1", "property": "spin–orbit splittings at the band edges", "method": {"name": "r²SCAN with spin–orbit coupling", "program": "dft", "known_error": "In our tests on 11 semiconductors with no atom heavier than tellurium, r²SCAN's split-off energies were typically 5% under the measured ones (in Carrier and Wei, arXiv:cond-mat/0403409), while its gaps are usually too narrow, and its spin splittings have had only one test against measurement (Sakano et al., arXiv:1205.3005)."}, "notes": ["The bands, and so the gap, were made self-consistent with spin–orbit coupling, with no atom moved.", "Coordinates of k are in the reciprocal axes of the conventional cell.", "The remaining notes are on the crystal's structure and ground state.", "The gap in r²SCAN is typically 20 to 30% too narrow, by our tests."], "caution": "The crystal's structure or ground state is in some doubt; see the notes after the results.", "values": {"r²SCAN_gap_without_the_coupling_eV": 2.76, "r²SCAN_gap_with_the_coupling_eV": 2.73, "valence_top_at": "near k = (0.33, 0, 0)", "conduction_bottom_at": "Γ", "valence_spin_splitting_meV": 66, "conduction_spin_splitting_meV": 0, "conduction_spin_splitting_coefficient_α_eV_Å": "under 0.05"}, "structure": {"cell": {"a": 3.409, "b": 15.148, "c": 11.095}, "sites": [["Ba", "4a", 0, 0.1105, 0], ["Ba", "4a", 0, 0.134, 0.3605], ["In", "4a", 0, 0.2115, 0.6504], ["Ga", "4a", 0, 0.4431, 0.2369], ["O", "4a", 0, 0.0524, 0.6568], ["O", "4a", 0, 0.2906, 0.0259], ["O", "4a", 0, 0.3217, 0.2791], ["O", "4a", 0, 0.3488, 0.6738], ["O", "4a", 0, 0.4998, 0.3803]], "relaxed_in": "r²SCAN", "starting_structure": "a calculated one from the Alexandria database"}, "ground_state": {"method": "r²SCAN", "program": "dft", "energy_above_hull_meV_per_atom": 90, "magnetic_order": "none"}, "notes_on_the_results": {"notes": ["Without the coupling, neither edge is a threefold level that lies clear of the other bands, so no split-off energy is given.", "Spins at the valence edge: the band's two branches lie 66 meV apart, with their spins along [0 1 0]. The edge is a valley away from the k-points at which time reversal makes them meet, so it has no linear coefficient. Of such points the band comes nearest to the edge at Γ, 6.1 meV lower, near which its branches part by 2αk, with α of 0.07 eV Å along [1 0 0] and next to nothing across it.", "Spins at the conduction edge: the band's two branches lie within 1 meV of each other. Near Γ they have no splitting that is linear in k, or one with a coefficient under 0.05 eV Å. The fit gives about 0.009, which is too small to be resolved here.", "The remaining notes are on the crystal's structure and ground state.", "The crystal lies 90 meV per atom above another structure of this formula, one from the Materials Project in space group Imma."]}, "run_times": {"this_property": ["r²SCAN+SOC single point with band energies (18 atoms, 40 k-points, with a search for the band edges over many further k-points): 51 s on 16 vCPUs (AMD EPYC)."]}}